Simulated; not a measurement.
{"formula": "Cs3YF6", "space_group": "P2_1/c", "property": "relaxed structure and formation energy", "method": {"name": "r²SCAN", "program": "dft", "known_error": "On oxides and halides in our tests, it missed measured formation enthalpies by 0.07 eV per atom and volumes by 1% on average. Its competing phases and elements may have used any of our builds. Put on one zero, their energies agreed within 0.13 meV per atom in nine of ten, but about one magnetic run in fifty ended in another state."}, "notes": ["A learned potential took the relaxation's first steps, and DFT finished it. No distortion of lower symmetry was looked for, except any that an order of spins or orbitals brings, so the crystal may be unstable against one.", "The hull is built from a list of measured and predicted phases of these elements, in the same method. Most of those were relaxed by a learned potential and then loosely by DFT, which in a few left the potential's cell as it was.", "In our tests the cohesive energies of 22 transition metals missed by 0.4 eV per atom on average, and a compound carries its elements' errors in proportion.", "A label such as Cs1 counts that element's sites, in the structure's order.", "The formation energy is relative to bcc Cs, hcp Y (ferromagnetic in r²SCAN, unlike the real metal; the moments lower that metal by about 40 meV per Y atom) and F₂ molecules.", "The gap of a halide in r²SCAN is typically 25 to 35% too narrow, by our tests."], "values": {"formation_energy_eV_per_atom": -3.566, "energy_above_hull_meV_per_atom": 7, "cohesive_energy_eV_per_atom": 4.71, "band_gap_eV": 7.09, "gap_is_direct": false, "least_direct_gap_eV": 7.15, "density_g_per_cm3": 4.19, "volume_Å3_per_atom": 23.82, "magnetic_order": "none", "dimensions_of_bonding": 3, "is_polar": false, "nearest_neighbours_Å": {"Y–F": 2.18, "Cs–F": 2.89}, "neighbours": {"Cs1": "6 F (2 at 2.89, 2 at 2.92 and 2 at 2.97 Å) [CsF₆ octahedron, angles 84 to 96°]", "Cs2": "8 F at 2.97 to 3.65 Å [1 more F at 4.08 Å]", "Y": "6 F (4 at 2.18 and 2 at 2.19 Å) [YF₆ octahedron]", "F1": "1 Y at 2.18 Å and 4 Cs at 2.89 to 3.47 Å", "F2": "1 Y at 2.19 Å and 4 Cs (3 at 2.97 to 3.19 and 1 at 3.65 Å)", "F3": "1 Y at 2.18 Å and 3 Cs (1 at 2.92, 1 at 2.97 and 1 at 3.04 Å)"}, "lowest_mixture_of_other_formulas": [{"formula": "CsF", "space_group": "Fm-3m", "share_of_atoms": 0.533, "formation_energy_eV_per_atom": -2.856, "structure_is_from": "the Materials Project"}, {"formula": "CsY3F10", "space_group": "P6_3mc", "share_of_atoms": 0.467, "formation_energy_eV_per_atom": -4.297, "structure_is_by_analogy": true}], "energy_above_that_mixture_meV_per_atom": -37}, "measured": ["Measured on Cs3YF6 (I4/mmm): volume 23.21 Å³/atom (diffraction)."], "structure": {"cell": {"a": 6.886, "b": 7.093, "c": 11.937, "beta": 125.22}, "sites": [["Cs", "2a", 0, 0, 0], ["Cs", "4e", 0.2348, 0.0411, 0.748], ["Y", "2d", 0.5, 0, 0.5], ["F", "4e", 0.2064, 0.1752, 0.4594], ["F", "4e", 0.2683, 0.7537, 0.4366], ["F", "4e", 0.3857, 0.0479, 0.29]], "relaxed_in": "r²SCAN", "before_relaxation": {"source": "a calculated one from the Open Quantum Materials Database", "space_group": "P2_1/c", "cell": {"a": 6.719, "b": 6.914, "c": 11.645, "beta": 125.09}, "sites": [["Cs", "2a", 0, 0, 0], ["Cs", "4e", 0.2359, 0.0411, 0.7475], ["Y", "2d", 0.5, 0, 0.5], ["F", "4e", 0.1961, 0.1747, 0.4591], ["F", "4e", 0.2692, 0.7438, 0.4365], ["F", "4e", 0.3825, 0.0488, 0.285]]}}, "notes_on_the_results": {"notes": ["The crystal lies 7 meV per atom above another structure of this formula, one built by analogy with a form of Cs₃ErCl₆, in space group C2/c. That structure has a formation energy of −3.573 eV per atom and 22.7 Å³ per atom, and is listed with 40 atoms in its primitive cell. On its own mesh of k-points, that structure's gap is 7.2 eV in r²SCAN.", "The relaxed crystal is itself among the listed phases, one built by analogy with a form of K₃YF₆.", "No moments survive from a start with parallel spins.", "The band gap is indirect, from the zone-boundary point k = (0, 0.5, 0.5) to Γ. The least direct gap lies at Γ. Here k is in the reciprocal axes of the conventional cell."]}, "run_times": {"relaxation_and_ground_state": ["The learned potential PET-MAD, first guess at the structure, which DFT may not use (20 atoms): 8 s on 4 vCPUs (Intel Xeon).", "r²SCAN single point (20 atoms, 24 k-points, spin-polarised): 30 s on 4 vCPUs (Intel Xeon).", "r²SCAN single point (20 atoms, 90 k-points): 11 s on 16 vCPUs (Intel Xeon).", "r²SCAN relaxation (20 atoms, 24 k-points, 7 steps): 11 s on 16 vCPUs (Intel Xeon).", "r²SCAN single point with band energies, 3 runs (20 atoms, 24 k-points): from 5 s (bands at 21 k-points) to 16 s (bands at 70 k-points) on 16 vCPUs, summing to 30 s.", "Together these used 16 vCPU-minutes."]}}